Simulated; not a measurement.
{"formula": "CsNaPuBr6", "space_group": "P-31c", "property": "refractive index and optical absorption", "method": {"name": "r²SCAN+rVV10 by independent particles, moved to HSE06's gap, without excitons, local fields, phonons or spin–orbit coupling", "program": "dft", "known_error": "We have no test on magnets, and in our tests on 54 other crystals with direct gaps over 1.2 eV, it missed the refractive index measured below the gap by 3% on average."}, "notes": ["Spin–orbit coupling, which is left out, splits a partly filled f shell, and may change the gap and this spectrum markedly.", "The onsets share the error of HSE06's gap. We have no test on such magnets, and in our tests on four magnetic dioxides of actinides HSE06 missed the measured gap by 0.3 eV on average.", "The remaining notes are on the crystal's structure and ground state.", "A partly filled 5f shell has several states in r²SCAN, and a calculation can end in one that is up to 0.1 eV per atom above the lowest, with another gap and another ranking of the magnetic orders.", "r²SCAN puts the filled 5f levels of plutonium too high and the empty ones too low, so the real gap may be much wider than r²SCAN's, as it was by 1.5 to 2 eV in our tests of three dioxides.", "r²SCAN+rVV10 can choose the wrong magnetic order, or give one to a crystal that really has none."], "caution": "Some of these results are doubtful; see the notes after them.", "values": {"refractive_index_at_long_wavelengths": 1.74, "electronic_permittivity": 3.01, "refractive_index_at_589_nm": 1.81, "refractive_index_at_589_nm_by_polarisation": {"across c": 1.82, "along c": 1.79}, "birefringence_at_long_wavelengths": 0.039, "birefringence_at_589_nm": 0.073, "abbe_number": null, "onset_of_direct_absorption_at_1_per_μm_eV": 2.38, "onset_above_band_gap_eV": 0.09, "onset_of_direct_absorption_at_10_per_μm_eV": 3.04, "direct_absorption_at_589_nm_per_μm": 0, "efficiency_of_an_ideal_solar_cell_0.5_μm_thick_by_direct_absorption_percent": 10.9}, "structure": {"cell": {"a": 7.386, "c": 15.588}, "sites": [["Cs", "2b", 0, 0, 0], ["Na", "2c", "1/3", "2/3", 0.25], ["Pu", "2d", "2/3", "1/3", 0.25], ["Br", "12i", 0.0163, 0.3755, 0.6474]], "relaxed_in": "r²SCAN+rVV10", "starting_structure": "a calculated one from the Alexandria database"}, "ground_state": {"method": "r²SCAN+rVV10", "program": "dft", "energy_above_hull_meV_per_atom": 53, "magnetic_order": "ferromagnetic", "kind_of_order_is_decided_in_this_method": false}, "notes_on_the_results": {"notes": ["Every transition is moved up by 1.27 eV, which makes the least direct gap 2.34 eV, as in HSE06. The band gap in HSE06 is 2.30 eV, and without phonons nothing is absorbed between the two.", "The transition across r²SCAN+rVV10's least direct gap, at Γ, is forbidden or nearly so: its Kane energy 2|p|²/m is under 0.01 eV. No transition at that point up to 3.0 eV higher has a mean Kane energy of 1 eV.", "Some polarisation reaches 1 per μm at 2.36 eV, and at 2.73 eV all of them do, a spread of 0.37 eV. By axis, it is first reached at 2.37 eV across c and 2.70 eV along c. In between, the strongest absorption falls back to 0.64 per μm, at 2.52 eV.", "Up to 9 eV, the mean ε₂, smoothed by 0.1 eV, has peaks of 1.1 at 3.1 eV, 1.7 at 4.9 eV, 3.1 at 6.4 eV and 3.2 at 7.8 eV.", "The mean index rises by 0.0743 from 656 to 486 nm, for an Abbe number of 10.9, which doesn't count, since the crystal absorbs at or near those wavelengths.", "Sunlight (AM1.5G) offers 9.0 mA/cm² above the band gap of 2.30 eV, of which a film 500 nm thick on a mirror, with no reflection at its front, absorbs 6.0. With only the radiative loss of a perfect absorber with that gap, a film's efficiency would be 10.9%. That is as uncertain as the absorption near the edge.", "The shift exceeds the gap that it corrects, so the strength of the absorption near the edge is uncertain. Where that absorption is strong, the index is uncertain too, even at long wavelengths. In a magnet one shift for all transitions is crude, and those within an ion's own shell, which colour many such crystals, are missing. Its magnetic order, with its orbitals, has less symmetry than the given structure, and so adds to any difference between polarisations. Domains, or warmth, would average that part out. With Pu, spin–orbit coupling could lower the edge by anything from almost nothing to about 1.2 eV, and no value from this spectrum is corrected for that. If p, d or f levels of Pu form a band edge, spin–orbit coupling mixes them, which can brighten a weak or forbidden transition, though not one that parity forbids, and can shrink the spread between polarisations. r²SCAN+rVV10 misplaces the f levels of Pu, so the transitions from or to them are unreliable.", "The order of its spins splits polarisations that the given structure makes alike, so the spread of the onsets is unsure, and the birefringence may owe something to that order.", "The remaining notes are on the crystal's structure and ground state.", "The ground state's moments on plutonium are the spins alone, without the orbital moments that spin–orbit coupling brings. The real moments on plutonium, and their order, may be quite different, or they may vanish.", "The magnetic order is undecided, since the lowest states are too close to rank with confidence.", "A distortion to a lower symmetry strains the crystal by up to 1.7% and shifts atoms by up to 0.06 Å, which is averaged out in the structure that is given."]}, "run_times": {"this_property": ["HSE06 single point with band energies, 2 runs (18 atoms, 12 k-points, bands at 9 k-points, spin-polarised): 21 to 67 min each on 32 vCPUs (Intel Xeon).", "PBEsol+U single point, 2 runs (18 atoms, 4 k-points, spin-polarised): 44 to 80 s each on 4 vCPUs (Intel Xeon).", "PBEsol+U search for the lowest filling of the orbitals (18 atoms, 4 k-points, spin-polarised, light settings): 3.8 min on 4 vCPUs (Intel Xeon).", "r²SCAN+rVV10 single point with independent-particle optics, 2 runs (18 atoms, 60 k-points, spin-polarised): 4.6 min (1 k-point for the optics, 56 empty bands) and 38 min (146 empty bands, k·p interpolation between the k-points) on 16 vCPUs (Intel Xeon).", "Together these used 59 vCPU-hours."]}}